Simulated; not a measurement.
{"formula": "Ca3ThPu2N6", "space_group": "C2/m", "property": "band gap", "method": {"name": "HSE06, without phonons or spin–orbit coupling", "program": "dft", "known_error": "We have no test on such magnets, and in our tests on four magnetic dioxides of actinides HSE06 missed the measured gap by 0.3 eV on average."}, "notes": ["Spin–orbit coupling, which is left out, splits a partly filled f shell, and may change this gap markedly.", "Coordinates of k are in the reciprocal axes of the conventional cell.", "The remaining notes are on the crystal's structure and ground state.", "A partly filled 5f shell has several states in r²SCAN, and a calculation can end in one that is up to 0.1 eV per atom above the lowest, with another gap and another ranking of the magnetic orders.", "r²SCAN puts the filled 5f levels of plutonium too high and the empty ones too low, so the real gap may be much wider than r²SCAN's.", "r²SCAN can choose the wrong magnetic order, or give one to a crystal that really has none."], "caution": "The crystal's structure or ground state is in some doubt; see the notes after the results.", "structure": {"cell": {"a": 15.427, "b": 3.555, "c": 7.042, "beta": 102.56}, "sites": [["Ca", "2a", 0, 0, 0], ["Ca", "4i", 0.3316, 0, 0.6678], ["Th", "2c", 0, 0, 0.5], ["Pu", "4i", 0.3323, 0, 0.1628], ["N", "4i", 0.1647, 0, 0.6083], ["N", "4i", 0.174, 0, 0.0632], ["N", "4i", 0.4935, 0, 0.2577]], "relaxed_in": "r²SCAN", "starting_structure": "a calculated one from the Alexandria database"}, "values": {"band_gap_eV": 1.32, "gap_type": "direct", "valence_top_at": "zone-boundary point k = (0.5, 0.5, 0)", "conduction_bottom_at": "zone-boundary point k = (0.5, 0.5, 0)", "least_direct_gap_eV": 1.32, "band_gap_with_spin_orbit_eV": null}, "ground_state": {"method": "r²SCAN", "program": "dft", "energy_above_hull_meV_per_atom": 13, "band_gap_eV": 0.35, "band_gap_with_spin_orbit_eV": 0.31, "magnetic_order": "ferromagnetic", "kind_of_order_is_decided_in_this_method": false}, "notes_on_the_results": {"notes": ["Both edges belong to the majority spin.", "HSE06 with spin–orbit coupling isn't set up here for magnets. The change that the coupling makes in r²SCAN would leave a gap of 1.28 eV, but what it does to this partly filled shell there needn't hold in HSE06.", "The remaining notes are on the crystal's structure and ground state.", "The ground state's moments on plutonium are the spins alone, without the orbital moments that spin–orbit coupling brings. The real moments on plutonium, and their order, may be quite different, or they may vanish.", "The magnetic order is undecided, since the lowest states are too close to rank with confidence.", "The gap depends on the order: in r²SCAN and on the same k-points, another state, with opposed spins and no net moment, has a gap that is 0.25 eV wider."]}, "run_times": {"this_property": ["HSE06 single point with band energies, 2 runs (12 atoms, 36 k-points, bands at 7 k-points, spin-polarised): 3.4 to 5.1 min each on 16 vCPUs (Intel Xeon).", "PBEsol+U single point, 2 runs (12 atoms, 15 k-points, spin-polarised): 15 to 24 s each on 4 vCPUs (Intel Xeon).", "PBEsol+U search for the lowest filling of the orbitals (12 atoms, 15 k-points, spin-polarised, light settings): 76 s on 4 vCPUs (Intel Xeon).", "Together these used 2.4 vCPU-hours."]}}